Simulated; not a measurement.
{"material": "amorphous Si₀.₉Al₀.₁O₁.₄₂N₀.₃₅ on 4H-SiC", "family": "amorphous insulators on GaN and silicon carbide", "design": {"channel": "4H-SiC", "host": "Si", "guest": "Al", "share": 0.1, "nitrogen": 0.2}, "what": "one periodic stack of amorphous Si₀.₉Al₀.₁O₁.₄₂N₀.₃₅ and 4H-SiC(0001), with two interfaces", "formula": "Al4C120H24N16O66Si156", "method": "Quenched from the melt with the learned potential PET-MAD, and partly relaxed in r²SCAN with the channel's inner planes held. The barriers use this stack's line-up, HSE06 edges for the channel, and dielectric-dependent PBE0 edges for the vibrating glass. The channel is two mirrored halves, whose backs are capped with hydrogen and face each other across a gap.", "check_against_measurements": {"summary": "Barriers for holes were compared with 18 photoemission values from three groups, mostly of simple oxides on GaN. A change of insulator within one group's values was 0.63 eV off, against 1.03 eV for predicting no change, but among the metal oxides alone it was hardly better than predicting no change. Barriers for electrons failed the same check (1.6 eV off, no better than no change), and oxynitrides, the interface's own dipole and the other properties are unchecked.", "properties": {"barrier for holes": {"bar": "missed, with an error in a change of 0.63 eV, where 0.5 was allowed and predicting no change gives 1.03", "least_change_taken_as_resolved": "0.65 eV"}}, "failed": {"barrier for electrons": "an error in a change of 1.63 eV, against a bar of 0.50 and 1.60 for predicting no change"}}, "known_limit": "Against 12 measured cases on GaN and SiC, ten of this method's conduction edges were within about 0.8 eV, as often high as low. MgO's was about 3 eV too low, and that of an oxide of Al and Ti 1.5 eV too high. So a change in the barrier for electrons between insulators was no better than predicting none.", "caveats": ["By our own rule, a cell is partly crystallised if its cations' strongest Bragg peak is over half a perfect crystal's. Glassy ones have 0.15 to 0.4 of it, and some lie between.", "The hybrid's gaps of these glasses can miss those of real films by about 2 eV either way. Silica's is 9.9 eV against a measured 8.9 (Afanas'ev and Stesmans, 2000), and MgO's barriers on GaN are 2.3 eV for holes and 0.1 for electrons, against a measured 1.2 and 2.8 (Supardan and colleagues, 2019)."], "against_photoemission": "This very pair wasn't compared. In the check's SiO₂ on 4H-SiC, the insulator's conduction edge over the channel's valence edge is 0.13 eV above one group's measured value, and the barrier for holes is 0.88 eV above one group's measured value. Nitrogen moves the valence edge, and this design may miss by another amount.", "quench_ps": 13.8, "partly_crystallised": false, "strongest_bragg_peak_of_the_cations": 0.221, "barriers_ev": {"electrons": 2.437, "holes": 1.628}, "r2scan_gap_at_one_k_point_ev": 0.116, "largest_force_left_ev_angstrom": 0.057, "structure_from_learned_potential": {"lattice_angstrom": [[9.228, 5.328, 0.0], [-9.228, 5.328, 0.0], [0.0, 0.0, 47.15]], "sites_fractional": [["Si", 0.999, 0.4897, 0.5826], ["Si", 0.1577, 0.8275, 0.587], ["Si", 0.9969, 0.995, 0.5814], ["Si", 0.1614, 0.3267, 0.5821], ["Si", 0.3331, 0.6674, 0.5809], ["Si", 0.3319, 0.1707, 0.5818], ["Si", 0.4988, 0.5051, 0.5792], ["Si", 0.6669, 0.835, 0.579], ["Si", 0.5038, 0.0003, 0.5833], ["Si", 0.6668, 0.3367, 0.5821], ["Si", 0.8274, 0.6642, 0.5805], ["Si", 0.8321, 0.1653, 0.5793], ["C", 0.1629, 0.6651, 0.5709], ["C", 0.3307, 0.9975, 0.5722], ["C", 0.1638, 0.1631, 0.5678], ["C", 0.3273, 0.4969, 0.5677], ["C", 0.4982, 0.8345, 0.5669], ["C", 0.5, 0.3357, 0.5683], ["C", 0.6657, 0.6681, 0.566], ["C", 0.8341, 0.9993, 0.567], ["C", 0.6642, 0.1683, 0.5682], ["C", 0.8353, 0.499, 0.5687], ["C", 0.9982, 0.8299, 0.5688], ["C", 0.9996, 0.3299, 0.5669], ["Si", 0.1655, 0.667, 0.529], ["Si", 0.3323, 0.9987, 0.5294], ["Si", 0.166, 0.1661, 0.5279], ["Si", 0.3317, 0.4991, 0.5278], ["Si", 0.4995, 0.8338, 0.5275], ["Si", 0.5001, 0.3336, 0.5279], ["Si", 0.6667, 0.6672, 0.5269], ["Si", 0.8338, 0.9998, 0.5273], ["Si", 0.6657, 0.167, 0.528], ["Si", 0.8341, 0.4996, 0.5282], ["Si", 0.0002, 0.8327, 0.5284], ["Si", 0.0003, 0.333, 0.5275], ["C", 0.1667, 0.5, 0.5146], ["C", 0.3333, 0.8333, 0.5146], ["C", 0.1667, 1.0, 0.5146], ["C", 0.3333, 0.3333, 0.5146], ["C", 0.5, 0.6667, 0.5146], ["C", 0.5, 0.1667, 0.5146], ["C", 0.6667, 0.5, 0.5146], ["C", 0.8333, 0.8333, 0.5146], ["C", 0.6667, 1.0, 0.5146], ["C", 0.8333, 0.3333, 0.5146], ["C", 0.0, 0.6667, 0.5146], ["C", 0.0, 0.1667, 0.5146], ["Si", 0.1667, 0.5, 0.4744], ["Si", 0.3333, 0.8333, 0.4744], ["Si", 0.1667, 1.0, 0.4744], ["Si", 0.3333, 0.3333, 0.4744], ["Si", 0.5, 0.6667, 0.4744], ["Si", 0.5, 0.1667, 0.4744], ["Si", 0.6667, 0.5, 0.4744], ["Si", 0.8333, 0.8333, 0.4744], ["Si", 0.6667, 1.0, 0.4744], ["Si", 0.8333, 0.3333, 0.4744], ["Si", 0.0, 0.6667, 0.4744], ["Si", 0.0, 0.1667, 0.4744], ["C", 0.1667, 0.6667, 0.461], ["C", 0.3333, 0.0, 0.461], ["C", 0.1667, 0.1667, 0.461], ["C", 0.3333, 0.5, 0.461], ["C", 0.5, 0.8333, 0.461], ["C", 0.5, 0.3333, 0.461], ["C", 0.6667, 0.6667, 0.461], ["C", 0.8333, 0.0, 0.461], ["C", 0.6667, 0.1667, 0.461], ["C", 0.8333, 0.5, 0.461], ["C", 0.0, 0.8333, 0.461], ["C", 0.0, 0.3333, 0.461], ["Si", 0.1667, 0.6667, 0.421], ["Si", 0.3333, 0.0, 0.421], ["Si", 0.1667, 0.1667, 0.421], ["Si", 0.3333, 0.5, 0.421], ["Si", 0.5, 0.8333, 0.421], ["Si", 0.5, 0.3333, 0.421], ["Si", 0.6667, 0.6667, 0.421], ["Si", 0.8333, 0.0, 0.421], ["Si", 0.6667, 0.1667, 0.421], ["Si", 0.8333, 0.5, 0.421], ["Si", 0.0, 0.8333, 0.421], ["Si", 0.0, 0.3333, 0.421], ["C", 1.0, 0.5, 0.4078], ["C", 0.1667, 0.8333, 0.4078], ["C", 0.0, 0.0, 0.4078], ["C", 0.1667, 0.3333, 0.4078], ["C", 0.3333, 0.6667, 0.4078], ["C", 0.3333, 0.1667, 0.4078], ["C", 0.5, 0.5, 0.4078], ["C", 0.6667, 0.8333, 0.4078], ["C", 0.5, 1.0, 0.4078], ["C", 0.6667, 0.3333, 0.4078], ["C", 0.8333, 0.6667, 0.4078], ["C", 0.8333, 0.1667, 0.4078], ["Si", 1.0, 0.5, 0.3676], ["Si", 0.1667, 0.8333, 0.3676], ["Si", 0.0, 0.0, 0.3676], ["Si", 0.1667, 0.3333, 0.3676], ["Si", 0.3333, 0.6667, 0.3676], ["Si", 0.3333, 0.1667, 0.3676], ["Si", 0.5, 0.5, 0.3676], ["Si", 0.6667, 0.8333, 0.3676], ["Si", 0.5, 1.0, 0.3676], ["Si", 0.6667, 0.3333, 0.3676], ["Si", 0.8333, 0.6667, 0.3676], ["Si", 0.8333, 0.1667, 0.3676], ["C", 0.1667, 0.6667, 0.3542], ["C", 0.3333, 0.0, 0.3542], ["C", 0.1667, 0.1667, 0.3542], ["C", 0.3333, 0.5, 0.3542], ["C", 0.5, 0.8333, 0.3542], ["C", 0.5, 0.3333, 0.3542], ["C", 0.6667, 0.6667, 0.3542], ["C", 0.8333, 0.0, 0.3542], ["C", 0.6667, 0.1667, 0.3542], ["C", 0.8333, 0.5, 0.3542], ["C", 0.0, 0.8333, 0.3542], ["C", 0.0, 0.3333, 0.3542], ["H", 0.1667, 0.6667, 0.3315], ["H", 0.3333, 0.0, 0.3315], ["H", 0.1667, 0.1667, 0.3315], ["H", 0.3333, 0.5, 0.3315], ["H", 0.5, 0.8333, 0.3315], ["H", 0.5, 0.3333, 0.3315], ["H", 0.6667, 0.6667, 0.3315], ["H", 0.8333, 0.0, 0.3315], ["H", 0.6667, 0.1667, 0.3315], ["H", 0.8333, 0.5, 0.3315], ["H", 0.0, 0.8333, 0.3315], ["H", 0.0, 0.3333, 0.3315], ["Si", 0.0043, 0.5173, 0.9991], ["Si", 0.1743, 0.8484, 0.9997], ["Si", 0.005, 0.0081, 0.9987], ["Si", 0.1675, 0.3351, 0.9988], ["Si", 0.3309, 0.6682, 0.0019], ["Si", 0.3408, 0.1842, 0.9978], ["Si", 0.5072, 0.5149, 0.999], ["Si", 0.6707, 0.8372, 0.0022], ["Si", 0.4942, 0.9938, 0.9998], ["Si", 0.6702, 0.3416, 0.0], ["Si", 0.8404, 0.6754, 0.0016], ["Si", 0.8347, 0.1727, 0.0065], ["C", 0.1694, 0.6763, 0.0142], ["C", 0.3398, 0.0133, 0.0125], ["C", 0.1699, 0.1721, 0.013], ["C", 0.3333, 0.502, 0.013], ["C", 0.5015, 0.835, 0.0141], ["C", 0.5053, 0.3454, 0.0127], ["C", 0.6722, 0.6731, 0.0144], ["C", 0.8373, 0.0068, 0.0136], ["C", 0.6635, 0.1668, 0.0119], ["C", 0.8358, 0.5052, 0.0139], ["C", 0.0048, 0.8433, 0.0138], ["C", 0.0018, 0.3432, 0.0116], ["Si", 0.1666, 0.6685, 0.0536], ["Si", 0.3339, 0.0024, 0.0529], ["Si", 0.168, 0.1672, 0.0529], ["Si", 0.3334, 0.4995, 0.0532], ["Si", 0.4996, 0.8333, 0.0539], ["Si", 0.5005, 0.3358, 0.0529], ["Si", 0.6671, 0.6667, 0.0539], ["Si", 0.8344, 0.0007, 0.0542], ["Si", 0.6651, 0.1662, 0.0537], ["Si", 0.8339, 0.5013, 0.0536], ["Si", 0.0014, 0.8356, 0.0534], ["Si", 0.001, 0.3359, 0.0535], ["C", 0.1667, 0.5, 0.0666], ["C", 0.3333, 0.8333, 0.0666], ["C", 0.1667, 1.0, 0.0666], ["C", 0.3333, 0.3333, 0.0666], ["C", 0.5, 0.6667, 0.0666], ["C", 0.5, 0.1667, 0.0666], ["C", 0.6667, 0.5, 0.0666], ["C", 0.8333, 0.8333, 0.0666], ["C", 0.6667, 1.0, 0.0666], ["C", 0.8333, 0.3333, 0.0666], ["C", 0.0, 0.6667, 0.0666], ["C", 0.0, 0.1667, 0.0666], ["Si", 0.1667, 0.5, 0.1068], ["Si", 0.3333, 0.8333, 0.1068], ["Si", 0.1667, 1.0, 0.1068], ["Si", 0.3333, 0.3333, 0.1068], ["Si", 0.5, 0.6667, 0.1068], ["Si", 0.5, 0.1667, 0.1068], ["Si", 0.6667, 0.5, 0.1068], ["Si", 0.8333, 0.8333, 0.1068], ["Si", 0.6667, 1.0, 0.1068], ["Si", 0.8333, 0.3333, 0.1068], ["Si", 0.0, 0.6667, 0.1068], ["Si", 0.0, 0.1667, 0.1068], ["C", 0.1667, 0.6667, 0.1202], ["C", 0.3333, 0.0, 0.1202], ["C", 0.1667, 0.1667, 0.1202], ["C", 0.3333, 0.5, 0.1202], ["C", 0.5, 0.8333, 0.1202], ["C", 0.5, 0.3333, 0.1202], ["C", 0.6667, 0.6667, 0.1202], ["C", 0.8333, 0.0, 0.1202], ["C", 0.6667, 0.1667, 0.1202], ["C", 0.8333, 0.5, 0.1202], ["C", 0.0, 0.8333, 0.1202], ["C", 0.0, 0.3333, 0.1202], ["Si", 0.1667, 0.6667, 0.1602], ["Si", 0.3333, 0.0, 0.1602], ["Si", 0.1667, 0.1667, 0.1602], ["Si", 0.3333, 0.5, 0.1602], ["Si", 0.5, 0.8333, 0.1602], ["Si", 0.5, 0.3333, 0.1602], ["Si", 0.6667, 0.6667, 0.1602], ["Si", 0.8333, 0.0, 0.1602], ["Si", 0.6667, 0.1667, 0.1602], ["Si", 0.8333, 0.5, 0.1602], ["Si", 0.0, 0.8333, 0.1602], ["Si", 0.0, 0.3333, 0.1602], ["C", 1.0, 0.5, 0.1734], ["C", 0.1667, 0.8333, 0.1734], ["C", 0.0, 0.0, 0.1734], ["C", 0.1667, 0.3333, 0.1734], ["C", 0.3333, 0.6667, 0.1734], ["C", 0.3333, 0.1667, 0.1734], ["C", 0.5, 0.5, 0.1734], ["C", 0.6667, 0.8333, 0.1734], ["C", 0.5, 1.0, 0.1734], ["C", 0.6667, 0.3333, 0.1734], ["C", 0.8333, 0.6667, 0.1734], ["C", 0.8333, 0.1667, 0.1734], ["Si", 1.0, 0.5, 0.2136], ["Si", 0.1667, 0.8333, 0.2136], ["Si", 0.0, 0.0, 0.2136], ["Si", 0.1667, 0.3333, 0.2136], ["Si", 0.3333, 0.6667, 0.2136], ["Si", 0.3333, 0.1667, 0.2136], ["Si", 0.5, 0.5, 0.2136], ["Si", 0.6667, 0.8333, 0.2136], ["Si", 0.5, 1.0, 0.2136], ["Si", 0.6667, 0.3333, 0.2136], ["Si", 0.8333, 0.6667, 0.2136], ["Si", 0.8333, 0.1667, 0.2136], ["C", 0.1667, 0.6667, 0.227], ["C", 0.3333, 0.0, 0.227], ["C", 0.1667, 0.1667, 0.227], ["C", 0.3333, 0.5, 0.227], ["C", 0.5, 0.8333, 0.227], ["C", 0.5, 0.3333, 0.227], ["C", 0.6667, 0.6667, 0.227], ["C", 0.8333, 0.0, 0.227], ["C", 0.6667, 0.1667, 0.227], ["C", 0.8333, 0.5, 0.227], ["C", 0.0, 0.8333, 0.227], ["C", 0.0, 0.3333, 0.227], ["H", 0.1667, 0.6667, 0.2497], ["H", 0.3333, 0.0, 0.2497], ["H", 0.1667, 0.1667, 0.2497], ["H", 0.3333, 0.5, 0.2497], ["H", 0.5, 0.8333, 0.2497], ["H", 0.5, 0.3333, 0.2497], ["H", 0.6667, 0.6667, 0.2497], ["H", 0.8333, 0.0, 0.2497], ["H", 0.6667, 0.1667, 0.2497], ["H", 0.8333, 0.5, 0.2497], ["H", 0.0, 0.8333, 0.2497], ["H", 0.0, 0.3333, 0.2497], ["N", 0.1291, 0.8205, 0.6242], ["Si", 0.7397, 0.5092, 0.6357], ["O", 0.1874, 0.8601, 0.8691], ["O", 0.9393, 0.9238, 0.8916], ["O", 0.2233, 0.2803, 0.7113], ["O", 0.9082, 0.9188, 0.8042], ["O", 0.8409, 0.4323, 0.774], ["O", 0.0006, 0.4504, 0.6168], ["O", 0.7049, 0.5308, 0.742], ["O", 0.5358, 0.141, 0.9266], ["O", 0.9594, 0.0731, 0.6988], ["N", 0.3118, 0.8029, 0.9147], ["O", 0.4741, 0.9981, 0.8198], ["Si", 0.435, 0.3781, 0.9425], ["O", 0.2501, 0.0136, 0.9093], ["Si", 0.1979, 0.3748, 0.901], ["O", 0.7264, 0.0061, 0.8084], ["O", 0.5411, 0.0074, 0.6179], ["Si", 0.5709, 0.5168, 0.76], ["O", 0.1219, 0.6395, 0.6738], ["O", 0.3319, 0.4005, 0.9202], ["Si", 0.3985, 0.7992, 0.9449], ["O", 0.6825, 0.3377, 0.9664], ["O", 0.6706, 0.3602, 0.6168], ["Si", 0.9813, 0.2988, 0.6314], ["Si", 0.9668, 0.4791, 0.7973], ["Si", 0.2422, 0.2464, 0.638], ["O", 0.5619, 0.5453, 0.8417], ["O", 0.7984, 0.6495, 0.6146], ["N", 0.5174, 0.5382, 0.9624], ["O", 0.6335, 0.4993, 0.6608], ["Si", 0.825, 0.9665, 0.8267], ["Si", 0.5374, 0.0619, 0.8508], ["O", 0.7367, 0.3289, 0.7242], ["Al", 0.3674, 0.5351, 0.8497], ["O", 0.7363, 0.1076, 0.7097], ["O", 0.1714, 0.1025, 0.8623], ["Si", 0.1341, 0.122, 0.6966], ["O", 0.2222, 0.8859, 0.7565], ["Si", 0.2906, 0.9599, 0.7245], ["N", 0.3593, 0.2107, 0.9613], ["Si", 0.5168, 0.5402, 0.8064], ["O", 0.8848, 0.2048, 0.9362], ["Si", 0.1758, 0.8273, 0.9032], ["O", 0.2346, 0.3906, 0.8682], ["O", 0.9479, 0.2669, 0.6656], ["Si", 0.32, 0.4556, 0.7198], ["Si", 0.4515, 0.8029, 0.8933], ["N", 0.0077, 0.6122, 0.7316], ["Si", 0.8292, 0.4809, 0.7406], ["N", 0.9217, 0.1074, 0.8502], ["Si", 0.9247, 0.3348, 0.9133], ["O", 0.326, 0.6692, 0.9675], ["O", 0.5354, 0.9522, 0.8753], ["Si", 0.649, 0.3081, 0.9322], ["O", 0.5098, 0.6659, 0.6598], ["O", 0.7025, 0.1891, 0.8463], ["O", 0.082, 0.1901, 0.9052], ["O", 0.4754, 0.5125, 0.7028], ["Al", 0.3591, 0.0536, 0.9424], ["O", 0.0134, 0.5574, 0.965], ["O", 0.1048, 0.4421, 0.9152], ["O", 0.9952, 0.981, 0.6162], ["Si", 0.1615, 0.6398, 0.7076], ["Si", 0.6885, 0.0039, 0.6291], ["O", 0.8276, 0.6581, 0.8208], ["Si", 0.4952, 0.5128, 0.6696], ["O", 0.7985, 0.6453, 0.8761], ["O", 0.6777, 0.8311, 0.9682], ["N", 0.2269, 0.5386, 0.7181], ["O", 0.3571, 0.6759, 0.6155], ["O", 0.5191, 0.4085, 0.7892], ["Si", 0.7355, 0.6682, 0.8471], ["N", 0.9621, 0.3809, 0.8232], ["O", 0.8101, 0.3894, 0.9186], ["Si", 0.8294, 0.7524, 0.7921], ["O", 0.5669, 0.3946, 0.9226], ["Si", 0.0748, 0.7296, 0.7606], ["O", 0.3267, 0.1952, 0.6159], ["O", 0.4047, 0.6748, 0.8717], ["N", 0.006, 0.7311, 0.9169], ["O", 0.8853, 0.542, 0.6515], ["Si", 0.846, 0.1163, 0.6846], ["Al", 0.6016, 0.0379, 0.7939], ["Si", 0.0169, 0.7076, 0.9528], ["O", 0.9153, 0.3029, 0.8801], ["O", 0.149, 0.3169, 0.9651], ["N", 0.1385, 0.3025, 0.6191], ["O", 0.9922, 0.0203, 0.9646], ["Si", 0.2698, 0.0382, 0.873], ["O", 0.0922, 0.6409, 0.7888], ["Si", 0.0379, 0.6935, 0.6533], ["O", 0.9401, 0.7541, 0.7693], ["Si", 0.6116, 0.7073, 0.9434], ["O", 0.7243, 0.0028, 0.6623], ["N", 0.1582, 0.1008, 0.6604], ["Si", 0.6387, 0.1542, 0.7287], ["Si", 0.8695, 0.7559, 0.9024], ["O", 0.7388, 0.7183, 0.9236], ["O", 0.1871, 0.0226, 0.7139], ["O", 0.6348, 0.1089, 0.7615], ["Si", 0.507, 0.6847, 0.6264], ["O", 0.9969, 0.8145, 0.6663], ["N", 0.6581, 0.8397, 0.6155], ["Si", 0.8795, 0.252, 0.8475], ["O", 0.4612, 0.9543, 0.9648], ["O", 0.434, 0.1246, 0.8631], ["Al", 0.0238, 0.1694, 0.9443], ["O", 0.4637, 0.0855, 0.7224], ["O", 0.505, 0.5398, 0.6132], ["Si", 0.0204, 0.0807, 0.8758], ["O", 0.8663, 0.6859, 0.9674], ["N", 0.5202, 0.7758, 0.9249], ["O", 0.4092, 0.4766, 0.7506], ["N", 0.1755, 0.8577, 0.9635], ["N", 0.647, 0.6722, 0.7838], ["O", 0.273, 0.8184, 0.7092], ["N", 0.8322, 0.1577, 0.6155], ["Si", 0.0739, 0.9379, 0.6414], ["O", 0.7355, 0.8206, 0.8468], ["O", 0.3685, 0.5383, 0.8133], ["O", 0.3498, 0.3785, 0.6574]]}, "structure_after_r2scan": {"lattice_angstrom": [[9.228, 5.328, 0.0], [-9.228, 5.328, 0.0], [0.0, 0.0, 47.15]], "sites_fractional": [["Si", 0.9988, 0.4859, 0.5824], ["Si", 0.1576, 0.8233, 0.5864], ["Si", 0.9969, 0.9913, 0.5812], ["Si", 0.1612, 0.3231, 0.5818], ["Si", 0.333, 0.6642, 0.5808], ["Si", 0.3317, 0.1677, 0.5813], ["Si", 0.4983, 0.502, 0.5789], ["Si", 0.666, 0.8313, 0.5788], ["Si", 0.5036, 0.9977, 0.5829], ["Si", 0.6662, 0.3339, 0.5815], ["Si", 0.827, 0.6607, 0.5801], ["Si", 0.8315, 0.1623, 0.5791], ["C", 0.1629, 0.6614, 0.5707], ["C", 0.3307, 0.9951, 0.572], ["C", 0.1634, 0.1599, 0.5676], ["C", 0.327, 0.494, 0.5676], ["C", 0.4975, 0.8316, 0.5667], ["C", 0.4995, 0.333, 0.568], ["C", 0.6656, 0.6652, 0.5658], ["C", 0.8338, 0.9964, 0.5669], ["C", 0.664, 0.1659, 0.568], ["C", 0.8356, 0.4964, 0.5684], ["C", 0.9977, 0.8265, 0.5685], ["C", 0.9992, 0.3266, 0.5667], ["Si", 0.1655, 0.6661, 0.529], ["Si", 0.3324, 0.9983, 0.5294], ["Si", 0.1658, 0.1655, 0.5279], ["Si", 0.3315, 0.4984, 0.5278], ["Si", 0.4993, 0.8333, 0.5276], ["Si", 0.5, 0.3333, 0.5279], ["Si", 0.6667, 0.6668, 0.5269], ["Si", 0.8338, 0.9992, 0.5274], ["Si", 0.6657, 0.1667, 0.528], ["Si", 0.8343, 0.4992, 0.5282], ["Si", 0.0001, 0.8321, 0.5283], ["Si", 0.0002, 0.3323, 0.5274], ["C", 0.1667, 0.5, 0.5146], ["C", 0.3333, 0.8333, 0.5146], ["C", 0.1667, 1.0, 0.5146], ["C", 0.3333, 0.3333, 0.5146], ["C", 0.5, 0.6667, 0.5146], ["C", 0.5, 0.1667, 0.5146], ["C", 0.6667, 0.5, 0.5146], ["C", 0.8333, 0.8333, 0.5146], ["C", 0.6667, 1.0, 0.5146], ["C", 0.8333, 0.3333, 0.5146], ["C", 0.0, 0.6667, 0.5146], ["C", 0.0, 0.1667, 0.5146], ["Si", 0.1667, 0.5, 0.4744], ["Si", 0.3333, 0.8333, 0.4744], ["Si", 0.1667, 1.0, 0.4744], ["Si", 0.3333, 0.3333, 0.4744], ["Si", 0.5, 0.6667, 0.4744], ["Si", 0.5, 0.1667, 0.4744], ["Si", 0.6667, 0.5, 0.4744], ["Si", 0.8333, 0.8333, 0.4744], ["Si", 0.6667, 1.0, 0.4744], ["Si", 0.8333, 0.3333, 0.4744], ["Si", 0.0, 0.6667, 0.4744], ["Si", 0.0, 0.1667, 0.4744], ["C", 0.1667, 0.6667, 0.461], ["C", 0.3333, 0.0, 0.461], ["C", 0.1667, 0.1667, 0.461], ["C", 0.3333, 0.5, 0.461], ["C", 0.5, 0.8333, 0.461], ["C", 0.5, 0.3333, 0.461], ["C", 0.6667, 0.6667, 0.461], ["C", 0.8333, 0.0, 0.461], ["C", 0.6667, 0.1667, 0.461], ["C", 0.8333, 0.5, 0.461], ["C", 0.0, 0.8333, 0.461], ["C", 0.0, 0.3333, 0.461], ["Si", 0.1667, 0.6667, 0.421], ["Si", 0.3333, 0.0, 0.421], ["Si", 0.1667, 0.1667, 0.421], ["Si", 0.3333, 0.5, 0.421], ["Si", 0.5, 0.8333, 0.421], ["Si", 0.5, 0.3333, 0.421], ["Si", 0.6667, 0.6667, 0.421], ["Si", 0.8333, 0.0, 0.421], ["Si", 0.6667, 0.1667, 0.421], ["Si", 0.8333, 0.5, 0.421], ["Si", 0.0, 0.8333, 0.421], ["Si", 0.0, 0.3333, 0.421], ["C", 1.0, 0.5, 0.4078], ["C", 0.1667, 0.8333, 0.4078], ["C", 0.0, 0.0, 0.4078], ["C", 0.1667, 0.3333, 0.4078], ["C", 0.3333, 0.6667, 0.4078], ["C", 0.3333, 0.1667, 0.4078], ["C", 0.5, 0.5, 0.4078], ["C", 0.6667, 0.8333, 0.4078], ["C", 0.5, 1.0, 0.4078], ["C", 0.6667, 0.3333, 0.4078], ["C", 0.8333, 0.6667, 0.4078], ["C", 0.8333, 0.1667, 0.4078], ["Si", 1.0, 0.5, 0.3676], ["Si", 0.1667, 0.8333, 0.3676], ["Si", 0.0, 0.0, 0.3676], ["Si", 0.1667, 0.3333, 0.3676], ["Si", 0.3333, 0.6667, 0.3676], ["Si", 0.3333, 0.1667, 0.3676], ["Si", 0.5, 0.5, 0.3676], ["Si", 0.6667, 0.8333, 0.3676], ["Si", 0.5, 1.0, 0.3676], ["Si", 0.6667, 0.3333, 0.3676], ["Si", 0.8333, 0.6667, 0.3676], ["Si", 0.8333, 0.1667, 0.3676], ["C", 0.1667, 0.6667, 0.3542], ["C", 0.3333, 0.0, 0.3542], ["C", 0.1667, 0.1667, 0.3542], ["C", 0.3333, 0.5, 0.3542], ["C", 0.5, 0.8333, 0.3542], ["C", 0.5, 0.3333, 0.3542], ["C", 0.6667, 0.6667, 0.3542], ["C", 0.8333, 0.0, 0.3542], ["C", 0.6667, 0.1667, 0.3542], ["C", 0.8333, 0.5, 0.3542], ["C", 0.0, 0.8333, 0.3542], ["C", 0.0, 0.3333, 0.3542], ["H", 0.1667, 0.6667, 0.3315], ["H", 0.3333, 0.0, 0.3315], ["H", 0.1667, 0.1667, 0.3315], ["H", 0.3333, 0.5, 0.3315], ["H", 0.5, 0.8333, 0.3315], ["H", 0.5, 0.3333, 0.3315], ["H", 0.6667, 0.6667, 0.3315], ["H", 0.8333, 0.0, 0.3315], ["H", 0.6667, 0.1667, 0.3315], ["H", 0.8333, 0.5, 0.3315], ["H", 0.0, 0.8333, 0.3315], ["H", 0.0, 0.3333, 0.3315], ["Si", 0.0032, 0.5133, 0.9991], ["Si", 0.1731, 0.8448, 0.9994], ["Si", 0.0032, 0.0045, 0.9988], ["Si", 0.1656, 0.3319, 0.9987], ["Si", 0.3303, 0.6656, 0.0017], ["Si", 0.3391, 0.1808, 0.9977], ["Si", 0.5057, 0.5111, 0.9988], ["Si", 0.6696, 0.8343, 0.0019], ["Si", 0.4937, 0.9911, 0.9996], ["Si", 0.6692, 0.3384, 0.9997], ["Si", 0.8393, 0.6724, 0.0013], ["Si", 0.8336, 0.1703, 0.0055], ["C", 0.1689, 0.6735, 0.0141], ["C", 0.3387, 0.0102, 0.0123], ["C", 0.1688, 0.1693, 0.013], ["C", 0.3324, 0.4994, 0.0127], ["C", 0.5009, 0.8326, 0.014], ["C", 0.5045, 0.3422, 0.0126], ["C", 0.6713, 0.6704, 0.0141], ["C", 0.8356, 0.004, 0.0135], ["C", 0.6626, 0.1645, 0.0118], ["C", 0.8344, 0.5022, 0.0137], ["C", 0.0039, 0.8403, 0.0137], ["C", 0.0011, 0.3409, 0.0117], ["Si", 0.1664, 0.6679, 0.0535], ["Si", 0.3337, 0.0019, 0.0528], ["Si", 0.1678, 0.1667, 0.0529], ["Si", 0.333, 0.4988, 0.053], ["Si", 0.4996, 0.833, 0.0538], ["Si", 0.5005, 0.3354, 0.0528], ["Si", 0.667, 0.6662, 0.0537], ["Si", 0.834, 0.0004, 0.054], ["Si", 0.6651, 0.1656, 0.0536], ["Si", 0.8334, 0.5006, 0.0534], ["Si", 0.0013, 0.8351, 0.0533], ["Si", 0.0005, 0.3352, 0.0534], ["C", 0.1667, 0.5, 0.0666], ["C", 0.3333, 0.8333, 0.0666], ["C", 0.1667, 1.0, 0.0666], ["C", 0.3333, 0.3333, 0.0666], ["C", 0.5, 0.6667, 0.0666], ["C", 0.5, 0.1667, 0.0666], ["C", 0.6667, 0.5, 0.0666], ["C", 0.8333, 0.8333, 0.0666], ["C", 0.6667, 1.0, 0.0666], ["C", 0.8333, 0.3333, 0.0666], ["C", 0.0, 0.6667, 0.0666], ["C", 0.0, 0.1667, 0.0666], ["Si", 0.1667, 0.5, 0.1068], ["Si", 0.3333, 0.8333, 0.1068], ["Si", 0.1667, 1.0, 0.1068], ["Si", 0.3333, 0.3333, 0.1068], ["Si", 0.5, 0.6667, 0.1068], ["Si", 0.5, 0.1667, 0.1068], ["Si", 0.6667, 0.5, 0.1068], ["Si", 0.8333, 0.8333, 0.1068], ["Si", 0.6667, 1.0, 0.1068], ["Si", 0.8333, 0.3333, 0.1068], ["Si", 0.0, 0.6667, 0.1068], ["Si", 0.0, 0.1667, 0.1068], ["C", 0.1667, 0.6667, 0.1202], ["C", 0.3333, 0.0, 0.1202], ["C", 0.1667, 0.1667, 0.1202], ["C", 0.3333, 0.5, 0.1202], ["C", 0.5, 0.8333, 0.1202], ["C", 0.5, 0.3333, 0.1202], ["C", 0.6667, 0.6667, 0.1202], ["C", 0.8333, 0.0, 0.1202], ["C", 0.6667, 0.1667, 0.1202], ["C", 0.8333, 0.5, 0.1202], ["C", 0.0, 0.8333, 0.1202], ["C", 0.0, 0.3333, 0.1202], ["Si", 0.1667, 0.6667, 0.1602], ["Si", 0.3333, 0.0, 0.1602], ["Si", 0.1667, 0.1667, 0.1602], ["Si", 0.3333, 0.5, 0.1602], ["Si", 0.5, 0.8333, 0.1602], ["Si", 0.5, 0.3333, 0.1602], ["Si", 0.6667, 0.6667, 0.1602], ["Si", 0.8333, 0.0, 0.1602], ["Si", 0.6667, 0.1667, 0.1602], ["Si", 0.8333, 0.5, 0.1602], ["Si", 0.0, 0.8333, 0.1602], ["Si", 0.0, 0.3333, 0.1602], ["C", 1.0, 0.5, 0.1734], ["C", 0.1667, 0.8333, 0.1734], ["C", 0.0, 0.0, 0.1734], ["C", 0.1667, 0.3333, 0.1734], ["C", 0.3333, 0.6667, 0.1734], ["C", 0.3333, 0.1667, 0.1734], ["C", 0.5, 0.5, 0.1734], ["C", 0.6667, 0.8333, 0.1734], ["C", 0.5, 1.0, 0.1734], ["C", 0.6667, 0.3333, 0.1734], ["C", 0.8333, 0.6667, 0.1734], ["C", 0.8333, 0.1667, 0.1734], ["Si", 1.0, 0.5, 0.2136], ["Si", 0.1667, 0.8333, 0.2136], ["Si", 0.0, 0.0, 0.2136], ["Si", 0.1667, 0.3333, 0.2136], ["Si", 0.3333, 0.6667, 0.2136], ["Si", 0.3333, 0.1667, 0.2136], ["Si", 0.5, 0.5, 0.2136], ["Si", 0.6667, 0.8333, 0.2136], ["Si", 0.5, 1.0, 0.2136], ["Si", 0.6667, 0.3333, 0.2136], ["Si", 0.8333, 0.6667, 0.2136], ["Si", 0.8333, 0.1667, 0.2136], ["C", 0.1667, 0.6667, 0.227], ["C", 0.3333, 0.0, 0.227], ["C", 0.1667, 0.1667, 0.227], ["C", 0.3333, 0.5, 0.227], ["C", 0.5, 0.8333, 0.227], ["C", 0.5, 0.3333, 0.227], ["C", 0.6667, 0.6667, 0.227], ["C", 0.8333, 0.0, 0.227], ["C", 0.6667, 0.1667, 0.227], ["C", 0.8333, 0.5, 0.227], ["C", 0.0, 0.8333, 0.227], ["C", 0.0, 0.3333, 0.227], ["H", 0.1667, 0.6667, 0.2497], ["H", 0.3333, 0.0, 0.2497], ["H", 0.1667, 0.1667, 0.2497], ["H", 0.3333, 0.5, 0.2497], ["H", 0.5, 0.8333, 0.2497], ["H", 0.5, 0.3333, 0.2497], ["H", 0.6667, 0.6667, 0.2497], ["H", 0.8333, 0.0, 0.2497], ["H", 0.6667, 0.1667, 0.2497], ["H", 0.8333, 0.5, 0.2497], ["H", 0.0, 0.8333, 0.2497], ["H", 0.0, 0.3333, 0.2497], ["N", 0.128, 0.8121, 0.6237], ["Si", 0.7392, 0.5037, 0.6353], ["O", 0.1856, 0.8491, 0.8691], ["O", 0.9375, 0.9079, 0.8911], ["O", 0.2253, 0.2636, 0.7109], ["O", 0.9011, 0.8976, 0.8048], ["O", 0.8385, 0.4097, 0.7741], ["O", 0.0012, 0.4444, 0.6164], ["O", 0.6984, 0.5058, 0.7424], ["O", 0.53, 0.1328, 0.9261], ["O", 0.9602, 0.0589, 0.6977], ["N", 0.3088, 0.7895, 0.9142], ["O", 0.4681, 0.9849, 0.8197], ["Si", 0.4322, 0.3713, 0.9423], ["O", 0.2476, 0.0019, 0.9093], ["Si", 0.1907, 0.3608, 0.9011], ["O", 0.7132, 0.9778, 0.8095], ["O", 0.5416, 0.0038, 0.6174], ["Si", 0.5663, 0.4939, 0.7608], ["O", 0.119, 0.627, 0.6736], ["O", 0.3278, 0.3906, 0.9198], ["Si", 0.3992, 0.7942, 0.9446], ["O", 0.6805, 0.3322, 0.9659], ["O", 0.67, 0.3558, 0.6162], ["Si", 0.9807, 0.2923, 0.6315], ["Si", 0.9636, 0.4594, 0.7976], ["Si", 0.241, 0.2396, 0.6378], ["O", 0.5581, 0.5228, 0.8426], ["O", 0.7975, 0.6439, 0.6143], ["N", 0.5159, 0.5318, 0.962], ["O", 0.6324, 0.4935, 0.6602], ["Si", 0.8172, 0.944, 0.8275], ["Si", 0.533, 0.0488, 0.8506], ["O", 0.7339, 0.3083, 0.7242], ["Al", 0.3626, 0.5172, 0.8502], ["O", 0.7366, 0.0897, 0.71], ["O", 0.1685, 0.091, 0.8626], ["Si", 0.1349, 0.1064, 0.6961], ["O", 0.2145, 0.8663, 0.7562], ["Si", 0.2877, 0.9406, 0.7247], ["N", 0.3573, 0.2051, 0.9611], ["Si", 0.5124, 0.5154, 0.8074], ["O", 0.8786, 0.1941, 0.9369], ["Si", 0.1738, 0.8162, 0.9032], ["O", 0.2251, 0.3752, 0.8683], ["O", 0.9473, 0.2562, 0.6656], ["Si", 0.3191, 0.4378, 0.7197], ["Si", 0.4485, 0.789, 0.893], ["N", 0.0031, 0.5925, 0.7315], ["Si", 0.825, 0.4592, 0.7409], ["N", 0.9151, 0.0881, 0.8503], ["Si", 0.9173, 0.3209, 0.9134], ["O", 0.3266, 0.6652, 0.9672], ["O", 0.5293, 0.9372, 0.8747], ["Si", 0.6441, 0.2993, 0.9319], ["O", 0.5084, 0.6588, 0.6599], ["O", 0.6987, 0.174, 0.8459], ["O", 0.0758, 0.176, 0.9057], ["O", 0.4748, 0.5012, 0.7027], ["Al", 0.3548, 0.0457, 0.9428], ["O", 0.0116, 0.5513, 0.9649], ["O", 0.0974, 0.4286, 0.915], ["O", 0.9969, 0.9743, 0.6159], ["Si", 0.1571, 0.6216, 0.7075], ["Si", 0.6874, 0.9991, 0.6289], ["O", 0.8245, 0.6378, 0.8216], ["Si", 0.4939, 0.5055, 0.6696], ["O", 0.7958, 0.6264, 0.8769], ["O", 0.6766, 0.8261, 0.9678], ["N", 0.2241, 0.5195, 0.717], ["O", 0.3572, 0.6711, 0.6153], ["O", 0.5118, 0.3837, 0.7898], ["Si", 0.7316, 0.6465, 0.8478], ["N", 0.9608, 0.3617, 0.8235], ["O", 0.8039, 0.3776, 0.9177], ["Si", 0.8242, 0.731, 0.793], ["O", 0.5625, 0.3861, 0.922], ["Si", 0.0689, 0.7093, 0.7606], ["O", 0.3269, 0.1923, 0.6153], ["O", 0.4043, 0.6596, 0.8717], ["N", 0.0041, 0.7198, 0.9169], ["O", 0.8849, 0.5346, 0.6508], ["Si", 0.8464, 0.104, 0.6845], ["Al", 0.5971, 0.0201, 0.7944], ["Si", 0.0159, 0.7009, 0.9528], ["O", 0.9074, 0.2813, 0.8806], ["O", 0.1455, 0.3102, 0.965], ["N", 0.1364, 0.2946, 0.6189], ["O", 0.9913, 0.0127, 0.9646], ["Si", 0.2676, 0.0272, 0.873], ["O", 0.0883, 0.6204, 0.7885], ["Si", 0.0381, 0.6851, 0.6531], ["O", 0.9335, 0.731, 0.7699], ["Si", 0.6106, 0.7008, 0.9434], ["O", 0.723, 0.9956, 0.6619], ["N", 0.1604, 0.0917, 0.6598], ["Si", 0.6368, 0.1333, 0.729], ["Si", 0.8664, 0.7417, 0.9025], ["O", 0.7353, 0.7086, 0.9233], ["O", 0.1865, 0.0036, 0.7127], ["O", 0.6343, 0.0872, 0.7617], ["Si", 0.5067, 0.6801, 0.6266], ["O", 0.9966, 0.8058, 0.666], ["N", 0.6565, 0.8351, 0.6153], ["Si", 0.8747, 0.2336, 0.8477], ["O", 0.4593, 0.9492, 0.9644], ["O", 0.4312, 0.1136, 0.8629], ["Al", 0.0193, 0.161, 0.9448], ["O", 0.4617, 0.0645, 0.7225], ["O", 0.5052, 0.5367, 0.6129], ["Si", 0.0161, 0.0663, 0.876], ["O", 0.8662, 0.6817, 0.9671], ["N", 0.5201, 0.7691, 0.9246], ["O", 0.407, 0.4558, 0.7503], ["N", 0.1749, 0.8526, 0.963], ["N", 0.642, 0.6469, 0.7845], ["O", 0.2715, 0.7987, 0.7097], ["N", 0.8312, 0.1531, 0.6153], ["Si", 0.0744, 0.9291, 0.6411], ["O", 0.7301, 0.798, 0.8475], ["O", 0.3643, 0.5145, 0.8139], ["O", 0.3486, 0.3725, 0.657]]}, "definitions": "The barrier for holes is the channel's valence edge less the insulator's, and that for electrons is the insulator's conduction edge less the channel's. By our own rule, the glass's valence edge passes over one filled level for every 20 anions, which in oxides usually puts it 0.2 to 0.7 eV under the highest, and with nitrogen can put it further. Its conduction edge passes over up to as many empty levels that are spread over fewer than ten atoms.", "run_times": ["r²SCAN and HSE06 on the channel's crystal (8 atoms): 8 s on 16 vCPUs (Intel Xeon).", "melt, quench and vibrations of the glass with PET-MAD, 6 runs (119 atoms): 1,418 to 2,712 s each on 4 vCPUs (AMD EPYC, Intel Xeon).", "r²SCAN relaxation of the glass in the DFT code, 6 runs (119 atoms): 96 to 355 s each on 16 vCPUs (AMD EPYC, Intel Xeon).", "levels of the glass in the DFT code, once with HSE06 and twice with dielectric-dependent PBE0, 6 runs (119 atoms): 161 to 348 s each on 16 vCPUs (AMD EPYC, Intel Xeon).", "melt and quench of the insulator on the channel with PET-MAD, 10 runs (290 atoms): 1,422 to 2,674 s each on 16 vCPUs (AMD EPYC).", "r²SCAN relaxation of the stack in the DFT code, 10 runs (386 atoms): 155 to 430 s each on 16 vCPUs (Intel Xeon)."]}